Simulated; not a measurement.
{"formula": "BaEr2NiO5", "space_group": "Immm", "property": "Bader charges", "method": {"name": "r²SCAN+U (U = 2.4 eV on Ni), with Bader's analysis of the density", "program": "our DFT code", "known_error": "In our tests on ten compounds of lanthanides with 4f in the core, our DFT code's charge on the lanthanide was 0.03 to 0.08 e higher than VASP's, and no other element's differed by more."}, "notes": ["Sites are numbered by element in the order of the structure's list, and are given only where an element's atoms differ by 0.05 e or more.", "A Bader charge is not an oxidation state: in a salt it's usually smaller, and in an alloy it also counts how the atoms share the space.", "Our own script averages the atoms' charges, and gives any maximum of the density on a bond between two like atoms of a non-metal or metalloid to those atoms.", "The remaining notes are on the crystal's structure and ground state.", "Er is calculated as trivalent, with its 4f electrons held in the core, so their moment and levels are left out. Its PAW file is pslibrary's, regenerated with an added f projector that was set by agreement with VASP.", "In our tests on oxides of divalent Mn or Ni, the gap in r²SCAN with a U was mostly too narrow, by up to 1.8 eV.", "r²SCAN+U can choose the wrong magnetic order, or give one to a crystal that really has none."], "structure": {"cell": {"a": 3.748, "b": 5.708, "c": 11.239}, "sites": [["Ba", "2a", 0, 0, 0], ["Er", "4j", 0.5, 0, 0.297], ["Ni", "2c", 0.5, 0.5, 0], ["O", "2d", 0.5, 0, 0.5], ["O", "8l", 0, 0.2395, 0.3491]], "relaxed_in": "r²SCAN+U (U = 2.4 eV on Ni)", "starting_structure": "a measured one from the Crystallography Open Database"}, "values": {"mean_charges_e": {"Ba": 1.55, "Er": 2.14, "Ni": 1.25, "O": -1.42}, "charges_of_unlike_sites_e": {"O1": -1.37, "O2": -1.43}, "mean_basin_volumes_Å3": {"Ba": 22.7, "Er": 12.6, "Ni": 8.4, "O": 12.8}}, "ground_state": {"method": "r²SCAN+U", "program": "our DFT code", "energy_above_hull_meV_per_atom": 12, "magnetic_order_without_4f_moments": "antiferromagnetic"}, "run_times": {"this_property": ["Our DFT code, r²SCAN+U single point with Bader charges (18 atoms, 180 k-points, spin-polarised): 25 s on 16 vCPUs (AMD EPYC)."]}}